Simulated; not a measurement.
{"formula": "NbMnRhGa", "space_group": "F-43m", "property": "altermagnetism and spin splitting", "method": {"name": "r²SCAN", "program": "dft", "known_error": "Its classing of a given order agreed with a second analysis for all 137 antiferromagnets in our tests, so it is as sure as the calculated order and structure."}, "notes": ["The remaining notes are on the crystal's structure and ground state.", "r²SCAN can give a metal moments that are too large, or that the real one lacks, and can choose the wrong order."], "caution": "The crystal's structure or ground state is in some doubt; see the notes after the results.", "values": {"is_altermagnet": false, "largest_spin_moment_within_a_sphere_μB": 3.35}, "structure": {"cell": {"a": 6.185}, "sites": [["Nb", "4a", 0, 0, 0], ["Mn", "4c", 0.25, 0.25, 0.25], ["Rh", "4d", 0.75, 0.75, 0.75], ["Ga", "4b", 0.5, 0.5, 0.5]], "relaxed_in": "r²SCAN", "starting_structure": "a calculated one from the Open Quantum Materials Database"}, "ground_state": {"method": "r²SCAN", "program": "dft", "energy_above_hull_meV_per_atom": 149, "magnetic_order": "antiferromagnetic"}, "notes_on_the_results": {"notes": ["In the calculated order, spins are opposed in 2/3 of the Mn–Mn pairs at 4.37 Å and in none at 6.18 Å. The real crystal's pattern can be another.", "It isn't an altermagnet, since a translation takes one spin's atoms to the other's, which makes the two spins' bands the same at every k-point. None of the orders that were searched is one.", "The remaining notes are on the crystal's structure and ground state.", "In its magnetic order, a distortion strains the crystal by up to 0.4%, which is averaged out in the structure that is given."]}}